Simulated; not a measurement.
{"series": "on hydroxylated wurtzite ZnO(0001), with 5.6 bridging OH per nm²: MCl₄ binds at O–H and loses Cl as HCl", "what_changes": "the central atom M", "about": "These values are gathered from the members' own records, and the series may have further members that aren't given here. A pair of members is compared in the methods that have both. The methods disagree on it if two put it in opposite orders, each by more than any stated margin, and it's otherwise too close to tell if one is within that margin. Signs are counted likewise. A percentage is null where the mean size is within the margin. Agreement between methods doesn't show that they're right.", "quantities": [{"quantity": "the adsorption energy, in eV", "methods_and_checks": ["Plane-wave PAW DFT on slabs in the DFT code, with no zero-point terms. A learned potential proposed the structures, r²SCAN+rVV10 converged them, and any other method is a single point on those. This sort of step missed our check against measurements. Against 4 measured apparent activation energies, of silanes with silica's OH and of water with Al–CH₃, with zero-point terms added, r²SCAN+rVV10 was off by 0.27 eV on average (31% of their mean size), and too low in 2. On the same structures the error was 0.26 eV (30%) in HSE06-D3(BJ), 0.28 eV (33%) in rev-vdW-DF2, 0.48 eV (56%) in RPBE. Of 5 differences over 0.3 eV between those cases, r²SCAN+rVV10 had the right sign in 3, and was off by 0.45 eV (55%) on average. One reference was measured in supercritical CO₂, and one is our slope through two measured rates. No barrier of a metal precursor, or on a nitride, was checked. As a rough test of energies, one molecule's ligand exchanges in r²SCAN+rVV10 released this share of a whole cycle's measured heat, which includes the film's condensation: 72% for Al₂O₃. RPBE has no dispersion term, so can put a state that dispersion binds, as it does a large adsorbed molecule, far too high. The methods' agreement is therefore also counted without it."], "members": [{"member": "Hf", "note": "Its own record lists a doubt. Its path starts with a bond already parted, so its barrier may be only a later part's. ", "r²SCAN+rVV10": -3.61, "HSE06-D3(BJ)": -3.94, "rev-vdW-DF2": -3.2, "RPBE": -2.12, "ωB97M-V": -3.76}, {"member": "Zr", "note": "Its own record lists a doubt. A deeper minimum, in which a bond had already parted, isn't counted. Its path starts with a bond already parted, so its barrier may be only a later part's. ", "r²SCAN+rVV10": -3.53, "HSE06-D3(BJ)": -3.87, "rev-vdW-DF2": -3.15, "RPBE": -2.06, "ωB97M-V": -3.7}], "agreement": {"margin": 0.03, "all methods but RPBE": {"on_each_member's_sign": {"agree": 2, "disagree": 0}, "on_each_pair's_order": {"agree": 1, "disagree": 0}}, "all methods": {"on_each_member's_sign": {"agree": 2, "disagree": 0}, "on_each_pair's_order": {"agree": 1, "disagree": 0}}, "HSE06-D3(BJ) against r²SCAN+rVV10": {"on_each_member's_sign": {"agree": 2, "disagree": 0}, "on_each_pair's_order": {"agree": 1, "disagree": 0}, "mean_difference": -0.335, "mean_absolute_difference_as_percent_of_the_mean_size": 9.4, "mean_absolute_difference_in_changes_between_members_as_percent_of_their_mean_size": 12.5}, "rev-vdW-DF2 against r²SCAN+rVV10": {"on_each_member's_sign": {"agree": 2, "disagree": 0}, "on_each_pair's_order": {"agree": 1, "disagree": 0}, "mean_difference": 0.395, "mean_absolute_difference_as_percent_of_the_mean_size": 11.1, "mean_absolute_difference_in_changes_between_members_as_percent_of_their_mean_size": 37.5}, "ωB97M-V against r²SCAN+rVV10": {"on_each_member's_sign": {"agree": 2, "disagree": 0}, "on_each_pair's_order": {"agree": 1, "disagree": 0}, "mean_difference": -0.16, "mean_absolute_difference_as_percent_of_the_mean_size": 4.5, "mean_absolute_difference_in_changes_between_members_as_percent_of_their_mean_size": 25.0}, "RPBE against r²SCAN+rVV10": {"on_each_member's_sign": {"agree": 2, "disagree": 0}, "on_each_pair's_order": {"agree": 1, "disagree": 0}, "mean_difference": 1.48, "mean_absolute_difference_as_percent_of_the_mean_size": 41.5, "mean_absolute_difference_in_changes_between_members_as_percent_of_their_mean_size": 25.0}}}, {"quantity": "the reaction energy, in eV", "methods_and_checks": ["Plane-wave PAW DFT on slabs in the DFT code, with no zero-point terms. A learned potential proposed the structures, r²SCAN+rVV10 converged them, and any other method is a single point on those. This sort of step missed our check against measurements. Against 4 measured apparent activation energies, of silanes with silica's OH and of water with Al–CH₃, with zero-point terms added, r²SCAN+rVV10 was off by 0.27 eV on average (31% of their mean size), and too low in 2. On the same structures the error was 0.26 eV (30%) in HSE06-D3(BJ), 0.28 eV (33%) in rev-vdW-DF2, 0.48 eV (56%) in RPBE. Of 5 differences over 0.3 eV between those cases, r²SCAN+rVV10 had the right sign in 3, and was off by 0.45 eV (55%) on average. One reference was measured in supercritical CO₂, and one is our slope through two measured rates. No barrier of a metal precursor, or on a nitride, was checked. As a rough test of energies, one molecule's ligand exchanges in r²SCAN+rVV10 released this share of a whole cycle's measured heat, which includes the film's condensation: 72% for Al₂O₃. RPBE has no dispersion term, so can put a state that dispersion binds, as it does a large adsorbed molecule, far too high. The methods' agreement is therefore also counted without it."], "members": [{"member": "Hf", "note": "Its own record lists a doubt. Its path starts with a bond already parted, so its barrier may be only a later part's. ", "r²SCAN+rVV10": -2.39, "HSE06-D3(BJ)": -2.73, "rev-vdW-DF2": -2.16, "RPBE": -1.36, "ωB97M-V": -2.4}, {"member": "Zr", "note": "Its own record lists a doubt. A deeper minimum, in which a bond had already parted, isn't counted. Its path starts with a bond already parted, so its barrier may be only a later part's. ", "r²SCAN+rVV10": -2.36, "HSE06-D3(BJ)": -2.69, "rev-vdW-DF2": -2.1, "RPBE": -1.25, "ωB97M-V": -2.49}], "agreement": {"margin": 0.03, "all methods but RPBE": {"on_each_member's_sign": {"agree": 2, "disagree": 0}, "on_each_pair's_order": {"agree": 0, "disagree": 1}}, "all methods": {"on_each_member's_sign": {"agree": 2, "disagree": 0}, "on_each_pair's_order": {"agree": 0, "disagree": 1}}, "HSE06-D3(BJ) against r²SCAN+rVV10": {"on_each_member's_sign": {"agree": 2, "disagree": 0}, "on_each_pair's_order": {"agree": 0, "disagree": 0, "too_close_to_tell": 1}, "mean_difference": -0.335, "mean_absolute_difference_as_percent_of_the_mean_size": 14.1, "mean_absolute_difference_in_changes_between_members_as_percent_of_their_mean_size": 33.3}, "rev-vdW-DF2 against r²SCAN+rVV10": {"on_each_member's_sign": {"agree": 2, "disagree": 0}, "on_each_pair's_order": {"agree": 0, "disagree": 0, "too_close_to_tell": 1}, "mean_difference": 0.245, "mean_absolute_difference_as_percent_of_the_mean_size": 10.3, "mean_absolute_difference_in_changes_between_members_as_percent_of_their_mean_size": 100.0}, "ωB97M-V against r²SCAN+rVV10": {"on_each_member's_sign": {"agree": 2, "disagree": 0}, "on_each_pair's_order": {"agree": 0, "disagree": 0, "too_close_to_tell": 1}, "mean_difference": -0.07, "mean_absolute_difference_as_percent_of_the_mean_size": 2.9, "mean_absolute_difference_in_changes_between_members_as_percent_of_their_mean_size": 400.0}, "RPBE against r²SCAN+rVV10": {"on_each_member's_sign": {"agree": 2, "disagree": 0}, "on_each_pair's_order": {"agree": 0, "disagree": 0, "too_close_to_tell": 1}, "mean_difference": 1.07, "mean_absolute_difference_as_percent_of_the_mean_size": 45.1, "mean_absolute_difference_in_changes_between_members_as_percent_of_their_mean_size": 266.7}}}]}